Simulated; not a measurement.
{"formula": "Mg2Si", "space_group": "Fm-3m", "property": "the elastic constants, and the bulk, shear and Young's moduli, in a hybrid", "method": {"name": "small strains in a hybrid, starting from the crystal as relaxed in PBE0", "program": "dft", "run_in": "PBE0", "as_run": ["The DFT code strained the relaxed crystal in PBE0. Its stresses are corrected for a coarse k-mesh by runs of r²SCAN."], "in_general": "The crystal is strained slightly along each independent direction, in the hybrid that relaxed it and its own magnetic order. Each cell's atoms are relaxed on a coarse k-mesh, and r²SCAN's change of stress on a fine one corrects for that, except in a magnetic or correlated insulator, or where a strain nearly closes r²SCAN's gap. The moduli are Hill's means at 0 K. The DFT code relaxes the crystal and each strained cell's atoms, and gives the stresses. Our own scripts combine them and fit the constants."}, "notes": ["The DFT code strained the relaxed crystal in PBE0. Its stresses are corrected for a coarse k-mesh by runs of r²SCAN."], "structure": {"cell": {"a": 6.331}, "sites": [["Mg", "8c", 0.25, 0.25, 0.25], ["Si", "4a", 0, 0, 0]], "relaxed_in": "PBE0", "starting_structure": "a measured one from the Crystallography Open Database"}, "values": {"bulk_modulus_in_GPa": 59, "shear_modulus_in_GPa": 51, "Young's_modulus_in_GPa": 118}, "notes_on_the_results": {"notes": ["Elastic constants in GPa (atoms relaxed under strains of about 1%): C₁₁ = 128, C₁₂ = 24.1, C₄₄ = 49.7.", "A polycrystal, by Hill's mean: bulk modulus 58.8 GPa, shear modulus 50.6 GPa, Young's modulus 118 GPa, Poisson's ratio 0.17.", "Held at the hybrid's lattice and not its own, and with its atoms relaxed, r²SCAN gives a bulk modulus of 59.0 GPa and a shear modulus of 51.5 GPa."]}, "run_times": {"this_calculation": ["r²SCAN relaxation in a fixed cell for the elastic constants (3 atoms, 17×17×17 k-mesh, 1 step): 5 s on 4 vCPUs (AMD EPYC).", "r²SCAN relaxation in a fixed cell for the elastic constants, 2 runs (3 atoms, 17×17×17 k-mesh, 3 steps): 15 s each on 16 vCPUs (Intel Xeon).", "PBE0 relaxation in a fixed cell for the elastic constants, 2 runs (3 atoms, 5×5×5 k-mesh, 1 step): 5 to 6 s each on 16 vCPUs.", "r²SCAN single point for the elastic constants, 4 runs (3 atoms): from 2 s (5×5×5 k-mesh) to 11 s (17×17×17 k-mesh) on 4 vCPUs (AMD EPYC), summing to 25 s.", "Together these used 13 vCPU-minutes."]}}